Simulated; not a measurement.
{"reaction": "[TiF₅(OH)]²⁻ + HF ⇌ [TiF₆]²⁻ + H₂O", "what": "Exchange of hydroxide, oxide or water for HF, to give Ti(IV) with 6 × fluoride, at a net charge of −2", "ligand": {"name": "fluoride", "as_a_neutral_molecule": "HF", "SMILES_without_its_movable_protons,_and_with_its_donors_numbered": "[F-:1]"}, "about": "An equilibrium in water at 25 °C and infinite dilution, of the sort that decides what wet etches, cleans and polishes dissolve and keep in solution. A complex here has one central atom, and is given in its lowest form found, with whatever number of bound waters that has. Ions and ligands are crossed to fill series, so many of these species would really precipitate, polymerise or react further, or form too slowly to be seen, and none of that is considered.", "series": ["Exchange of hydroxide, oxide or water for HF, to give M(IV) with 6 × fluoride, at a net charge of −2", "Exchange of hydroxide, oxide or water for L, with a charge of 0, to give Ti(IV) with 6 × L, at a net charge of −2", "Exchange of hydroxide, oxide or water for HF, to give Ti(IV) with n × fluoride, at a net charge of −2", "Exchange of hydroxide, oxide or water for HF, to give Ti(IV) with 6 × fluoride, at a net charge of q"], "method": {"solvent": "There are two models of the water, both inside a continuum. The fuller one gives each solute 12 explicit outer waters, beyond any that are bound to its centre. The other has no outer waters. The continuum has no hydrogen bonds, and hydrates small or highly charged ions too weakly, so without outer waters a reaction that neutralises charge is often too favourable by many powers of ten.", "structures": "The learned potential OrbMol-v2, with a cheap continuum and corrections from DFT, searched the number of bound waters, the donors, the protons' places, the shape and the conformation. The lowest forms were then relaxed in B3LYP-D4 by PySCF, in C-PCM water with SMD's radii, with def2-SVP on H to F, def2-TZVP on heavier atoms (less the main groups' f functions), and diffuse functions on N, chalcogens and halogens. They were ranked by their free energy in ωB97M-V, the main method, less 8 kJ/mol for each bound water, which is our estimate of its gain from outer waters. The lowest was given outer waters, as were any close second and any likely form with one or two more bound waters, which may last only among outer ones. The lowest of those was then taken, by that method and the potential's vibrations, or by DFT's own where those were in doubt. It's used in every method. The model with no outer waters uses the form from which that cluster was begun, which needn't be its own lowest. Except under its clusters, a species is described below as it is with no outer waters.", "outer_waters": "The learned potential searched about 250 arrangements of the outer waters on that form, and B3LYP-D4 relaxed the whole of the likeliest cluster in which the solute keeps its protons and ligands. Its vibrations are from one-sided differences of DFT's forces, less the potential's estimate of their anharmonic error. A solute X has the chemical potential of X(H₂O)₁₂, less that of (H₂O)₁₂ at a twelfth of the liquid's concentration. One minimum so stands for the liquid's many arrangements. Bound waters may come off as it relaxes, which leaves more than 12 outer ones, and those further ones are subtracted at water's own chemical potential. The solute's conformation isn't searched again among the waters, so it may keep an inner hydrogen bond that they would really open. A free ligand, or an ion with only water's ligands, usually has the mean of two or three independent searches. Any CCSD(T) value with outer waters is ωB97M-V's, plus what CCSD(T) changes in the reaction without them, in which each proton is for this counted as H₃O⁺ less H₂O. There is none if a species has another form among the waters.", "free_energies": "All methods share the terms for nuclear motion: a rigid rotor with B3LYP-D4's unscaled harmonic vibrations, from differences of its forces, with Grimme's free-rotor entropy for modes under about 100 cm⁻¹. Small imaginary wavenumbers, which waters' nearly free turns often give, count as real. The terms include the spin's multiplicity and the symmetry number, which for a complex and its clusters is that of its donors on the nearest ideal polyhedron, halved if it's chiral and its ligand isn't. A linear complex has the whole molecule's, if that is larger. Other forms, conformers and orbital degeneracy aren't counted. Solutes are at 1 mol/L, and water is the pure liquid.", "stand_ins": "So it searched again, with a closed-shell element standing in for the centre, for the forms and outer waters of [TiF₅(OH)]²⁻, and for the forms and outer waters of [TiF₆]²⁻. DFT relaxed both results with the real element, and the second was taken if it was clearly lower or a new form.", "energies": "Final energies are single points by PySCF, in the def2-TZVPD basis with density fitting, in SMD's continuum of water at 25 °C, with SMD18's radii for Br and I and at least 2 Å for each metal. Elements past Kr have def2's scalar-relativistic core potentials, and there is no other relativity, no spin–orbit coupling and no counterpoise correction. The second continuum is C-PCM, with 1.2 times the van der Waals radii (1.32 Å for H, and at least 2.4 Å for metals) and no surface tensions. The values in a vacuum are on the same structures. There most ions with two or more negative charges don't bind their last electrons, which only the basis holds in. CCSD(T) is a composite estimate of its basis limit in a vacuum, with ωB97M-V's solvation energy added: Hartree–Fock in quadruple zeta, MP2's correlation extrapolated from triple and quadruple zeta (both by PySCF), and Psi4's DLPNO-CCSD(T) less its local MP2 in triple zeta, with its normal cut-offs, but for a tight one on pairs and looser ones on triples. The bases are jun-cc-pV(n+d)Z for H, B to F and Al to Cl, cc-pwCVnZ for the d block, and aug-cc-pwCVnZ less its highest diffuse shell for the heavier p block, with core potentials from Cu on. The d block's outer cores and the heavier p block's d shells are correlated, and other cores are frozen. On 14 small reactions of ours, the local approximation was 0.014 eV (0.6% of their mean size) from canonical CCSD(T) on average, and at most 0.04 eV (3%), and bound every complex a little too weakly. The local approximation can err more for a metal's oxo ions than for other species. On seven such reactions it was within 0.04 eV of canonical CCSD(T) for four, and off by 1.0, 2.2 and 2.3 powers of ten for the rest, the last being for HMnO₄'s pKa with no outer waters, which it puts at −2.0 against the canonical −4.3 (about 50% off).", "water": "With outer waters, a water molecule's chemical potential is the step from (H₂O)₁₂ to (H₂O)₁₃, by the means of about 16 searches of each. Without them, it's that of one molecule in the continuum, at 55.34 mol/L.", "properties": "Charges, spins and Wiberg's bond orders are of ωB97M-V's orbitals in SMD, in intrinsic atomic orbitals that are built on the free atoms' Hartree–Fock orbitals. The frontier levels are that calculation's too, where the lowest empty one is often a diffuse state, and the dipole is about the centre of mass.", "tests": "Of 464 species that were searched again with twice the starts, 13 came out over 14 kJ/mol lower with outer waters, which is 2.5 powers of ten in a constant, and 13 as much higher. The largest fall was 25 kJ/mol. Of 925 searches of outer waters on ions that had several, 1 ended over 25 kJ/mol above their middle one, or the lower of two. Such a stray is left out, but wouldn't be noticed in a complex with a ligand, which nearly always has only one. In 189 reactions with no outer waters, ωB97M-V/def2-QZVPPD was 2.9 kJ/mol from the main method on average (4.2% of their free energies' mean size). In 189 reactions with no outer waters, ωB97M-V by Psi4 was 0.9 kJ/mol from the main method on average (1.3% of their free energies' mean size).", "runs": "The runs below include those on rival forms, whose warnings needn't apply to the forms that are used."}, "results": [{"model": "with 12 outer waters", "equation": "[TiF₅(OH)]²⁻ + HF ⇌ [TiF₆]²⁻ + H₂O", "known_error": "We found too few measured constants of this sort to check it. As a rough guide, this is the check of our binding constants. Against 553 binding constants that were measured, or follow from measured constants, ωB97M-V's values with 12 outer waters were 2.5 powers of ten off on average (50% of their mean size), with a mean error of +1.8.", "scatter": "Independent searches of one solute's outer waters scatter by about 6 kJ/mol, which here is a standard deviation of about 1.5 in the value.", "log₁₀ K of exchange": {"ωB97M-V": 6.2, "PBE0-D3(BJ)": 5.6, "r²SCAN-D4": 4.9, "CCSD(T)": 5.9}, "agreement": "The 4 methods agree in sign, and span 1.3, or 21% of ωB97M-V's value. They share the structures and the model of the water, whose errors aren't in that spread."}, {"model": "with no outer waters", "equation": "[TiF₅(OH)]²⁻ + HF ⇌ [TiF₆]²⁻ + H₂O", "known_error": "We found too few measured constants of this sort to check it. As a rough guide, this is the check of our binding constants. Against 553 binding constants that were measured, or follow from measured constants, ωB97M-V's values with no outer waters were 9.3 powers of ten off on average (185% of their mean size), with a mean error of +9.3.", "log₁₀ K of exchange": {"ωB97M-V": 11.0, "PBE0-D3(BJ)": 11.0, "r²SCAN-D4": 11.5, "LC-ωPBE-D3(BJ)": 11.6, "CCSD(T)": 10.6}, "agreement": "The 5 methods agree in sign, and span 1.0, or 9% of ωB97M-V's value. They share the structures and the model of the water, whose errors aren't in that spread.", "in_another_continuum": {"ωB97M-V in C-PCM": 11.5}}], "free_energy's_parts_kJ_per_mol": {"ωB97M-V energy in a vacuum": -90.2, "ωB97M-V SMD solvation": 11.1, "B3LYP-D4 nuclear motion, with spin and symmetry": 16.3, "total with no outer waters": -62.8, "ωB97M-V change to the model with outer waters": 27.4, "total with 12 outer waters": -35.4}, "species": [{"species": "[TiF₅(OH)]²⁻", "spin": "singlet", "coordination_number": 6, "shape": "octahedral", "opposite_each_other": ["F and F", "F and F", "F and OH"], "bonds_to_the_centre": [{"donor": "F", "B3LYP-D4_lengths_Å": [1.882, 1.892, 1.897, 1.897, 1.916], "ωB97M-V_bond_orders": [0.63, 0.61, 0.6, 0.6, 0.57]}, {"donor": "OH", "B3LYP-D4_lengths_Å": [1.917], "ωB97M-V_bond_orders": [0.76]}], "ωB97M-V_charges_e": {"Ti": 1.63, "F, on average": -0.62, "OH": -0.52}, "most_positive_proton": {"on": "O", "ωB97M-V_charge_e": 0.384, "B3LYP-D4_bond_length_Å": 0.969}, "ωB97M-V_levels_eV": {"highest filled": -10.53, "lowest empty": 0.939}, "ωB97M-V_dipole_D": 2.33, "ωB97M-V_SMD_solvation_energy_kJ_per_mol": -870.4, "CCSD_T1_diagnostic": 0.0218, "B3LYP-D4_zero_point_energy_kJ_per_mol": 57.3, "symmetry_number": 4, "searched": {"relaxations by the learned potential": 704, "constitutions ranked by DFT": 12, "forms that DFT began to relax": 12}, "its_clusters_with_outer_waters": [{"hydrogen_bonds_given_to_the_outer_waters": 1, "hydrogen_bonds_taken_from_them": 8, "ωB97M-V_charge_on_them_e": -0.36, "B3LYP-D4_bonds_to_the_centre_Å": {"F": [1.846, 1.879, 1.934, 1.939, 1.964], "OH": [1.856]}, "ωB97M-V_chemical_potential_less_that_with_no_outer_waters_kJ_per_mol": -21.6}]}, {"species": "HF", "spin": "singlet", "most_positive_proton": {"on": "F", "ωB97M-V_charge_e": 0.511, "B3LYP-D4_bond_length_Å": 0.936}, "ωB97M-V_most_negative_donor's_charge_e": -0.51, "ωB97M-V_levels_eV": {"highest filled": -14.327, "lowest empty": 2.126}, "ωB97M-V_dipole_D": 2.17, "ωB97M-V_SMD_solvation_energy_kJ_per_mol": -17.9, "CCSD_T1_diagnostic": 0.01, "B3LYP-D4_zero_point_energy_kJ_per_mol": 23.4, "symmetry_number": 1, "searched": {"relaxations by the learned potential": 88, "constitutions ranked by DFT": 1, "forms that DFT began to relax": 1}, "its_clusters_with_outer_waters": [{"hydrogen_bonds_given_to_the_outer_waters": 1, "hydrogen_bonds_taken_from_them": 2, "ωB97M-V_charge_on_them_e": 0.17, "ωB97M-V_chemical_potential_less_that_with_no_outer_waters_kJ_per_mol": -12.1}, {"hydrogen_bonds_given_to_the_outer_waters": 1, "hydrogen_bonds_taken_from_them": 1, "ωB97M-V_charge_on_them_e": 0.16, "ωB97M-V_chemical_potential_less_that_with_no_outer_waters_kJ_per_mol": -9.1}, {"hydrogen_bonds_given_to_the_outer_waters": 1, "hydrogen_bonds_taken_from_them": 2, "ωB97M-V_charge_on_them_e": 0.17, "ωB97M-V_chemical_potential_less_that_with_no_outer_waters_kJ_per_mol": -8.6}]}, {"species": "[TiF₆]²⁻", "spin": "singlet", "coordination_number": 6, "shape": "octahedral", "bonds_to_the_centre": [{"donor": "F", "B3LYP-D4_lengths_Å": [1.883, 1.883, 1.884, 1.884, 1.884, 1.884], "ωB97M-V_bond_orders": [0.62, 0.62, 0.62, 0.62, 0.62, 0.62]}], "ωB97M-V_charges_e": {"Ti": 1.66, "F, on average": -0.61}, "ωB97M-V_levels_eV": {"highest filled": -11.841, "lowest empty": 0.884}, "ωB97M-V_dipole_D": 0.01, "ωB97M-V_SMD_solvation_energy_kJ_per_mol": -846.5, "CCSD_T1_diagnostic": 0.0212, "B3LYP-D4_zero_point_energy_kJ_per_mol": 29.7, "B3LYP-D4_symmetric_stretch_of_the_bonds_to_the_centre_cm⁻¹": 573, "symmetry_number": 24, "searched": {"relaxations by the learned potential": 704, "constitutions ranked by DFT": 7, "forms that DFT began to relax": 4}, "B3LYP-D4_harmonic_wavenumbers_cm⁻¹": "131 137 143 261 261 264 265 265 268 436 436 511 512 512 573", "B3LYP-D4_atoms_Å": "Ti 0.000 0.000 0.000; F -0.788 1.348 1.054; F -1.596 -0.996 0.086; F 0.787 -1.349 -1.055; F 0.622 -0.858 1.558; F -0.620 0.856 -1.559; F 1.596 0.997 -0.083", "its_clusters_with_outer_waters": [{"hydrogen_bonds_given_to_the_outer_waters": 0, "hydrogen_bonds_taken_from_them": 8, "ωB97M-V_charge_on_them_e": -0.37, "B3LYP-D4_bonds_to_the_centre_Å": {"F": [1.859, 1.866, 1.872, 1.875, 1.907, 1.908]}, "ωB97M-V_chemical_potential_less_that_with_no_outer_waters_kJ_per_mol": -13.2}], "the_first_cluster's_B3LYP-D4_atoms_Å": "Ti 0.000 0.000 0.000; F -0.471 1.696 0.597; F -1.491 -0.085 -1.118; F 0.536 -1.729 -0.599; F -0.970 -0.815 1.382; F 1.028 0.744 -1.376; F 1.536 0.015 1.133; O -2.740 -2.280 -2.230; H -2.475 -3.030 -1.643; H -2.317 -1.491 -1.835; O -1.961 -4.425 -0.698; H -1.120 -4.725 -1.077; H -1.722 -4.115 0.211; O -1.236 -2.868 -4.417; H -1.575 -3.697 -4.787; H -1.847 -2.653 -3.662; O -1.137 -3.556 1.789; H -0.208 -3.802 1.574; H -1.139 -2.581 1.708; O 1.034 -3.110 -2.889; H 0.769 -2.622 -2.082; H 0.237 -3.077 -3.475; O 1.432 -3.915 0.750; H 1.470 -4.607 0.049; H 1.192 -3.105 0.253; O 1.453 -5.488 -1.552; H 1.265 -4.703 -2.125; H 0.717 -6.098 -1.705; O 4.008 0.441 0.063; H 3.140 0.251 0.478; H 4.646 0.404 0.792; O 2.444 -2.107 2.723; H 2.232 -2.867 2.148; H 2.118 -1.340 2.214; O 2.390 -0.617 -3.406; H 1.999 -1.512 -3.340; H 1.939 -0.115 -2.700; O 3.639 3.004 -0.865; H 3.503 2.930 -1.821; H 3.807 2.078 -0.560; O 1.311 3.875 0.424; H 0.706 3.111 0.470; H 2.109 3.539 -0.045"}], "run_times": ["a search by a learned potential (OrbMol-v2, with a cheap continuum), with single points by B3LYP-D4 in C-PCM water in PySCF, 4 runs (2 to 11 atoms): 18 to 67 s each on 8 vCPUs (AMD EPYC).", "relaxation of the likeliest forms by B3LYP-D4 in C-PCM water, in PySCF, 6 runs (2 to 8 atoms): 16 to 131 s each on 4 vCPUs (AMD EPYC).", "a search by a learned potential (OrbMol-v2, with a cheap continuum), with single points and forces by B3LYP-D4 in C-PCM water in PySCF, 2 runs (10 to 11 atoms): 106 to 119 s each on 8 vCPUs (AMD EPYC, Intel Xeon).", "a search by a learned potential (OrbMol-v2, with a cheap continuum and a closed-shell stand-in for the centre), with single points by B3LYP-D4 in C-PCM water in PySCF, 2 runs (10 to 11 atoms): 66 s each on 8 vCPUs (AMD EPYC).", "a search by a learned potential (OrbMol-v2, with a cheap continuum and a closed-shell stand-in for the centre), with single points and forces by B3LYP-D4 in C-PCM water in PySCF, 2 runs (10 to 11 atoms): 94 to 128 s each on 8 vCPUs (AMD EPYC, Intel Xeon).", "relaxation of the likeliest forms by B3LYP-D4 in C-PCM water, in PySCF (11 atoms): 204 s on 8 vCPUs (AMD EPYC).", "vibrations by B3LYP-D4 in C-PCM water, in PySCF, 4 runs (2 to 8 atoms): 5 to 131 s each on 4 vCPUs (AMD EPYC).", "def2-TZVPD single points in PySCF, in four functionals in SMD water, and in ωB97M-V also in C-PCM and a vacuum, 6 runs (2 to 8 atoms): 9 to 238 s each on 4 vCPUs (AMD EPYC).", "a search for forms with more bound waters by a learned potential (OrbMol-v2, with a cheap continuum), with single points by B3LYP-D4 in C-PCM water in PySCF, 2 runs (10 to 11 atoms): 27 to 32 s each on 8 vCPUs (AMD EPYC).", "a search of outer waters by a learned potential (OrbMol-v2, with a cheap continuum), 5 runs (38 to 44 atoms): 374 to 795 s each on 32 vCPUs (AMD EPYC, Intel Xeon).", "relaxation with outer waters by B3LYP-D4 in C-PCM water, in PySCF, 7 runs (38 to 44 atoms): 313 to 2,648 s each on 16 vCPUs (AMD EPYC, Intel Xeon).", "a search of outer waters by a learned potential (OrbMol-v2, with a cheap continuum), with a closed-shell stand-in for the centre, 2 runs (43 to 44 atoms): 895 to 940 s each on 32 vCPUs (AMD EPYC).", "vibrations with outer waters by B3LYP-D4 in C-PCM water, in PySCF, 5 runs (38 to 44 atoms): 856 to 2,685 s each on 32 vCPUs (AMD EPYC, Intel Xeon).", "def2-TZVPD single points in PySCF, in three functionals in SMD water, 2 runs (43 to 44 atoms): 476 to 1,363 s each on 16 vCPUs (AMD EPYC).", "def2-TZVPD single points in PySCF, in three functionals in SMD water, 3 runs (38 atoms): 551 to 857 s each on 8 vCPUs (AMD EPYC, Intel Xeon)."]}